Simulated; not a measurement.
{"formula": "Tl4CaMn3F12", "space_group": "Im-3m", "property": "magnetic ground state among collinear orders", "method": {"name": "r²SCAN+U (U = 1.7 eV on Mn)", "program": "dft", "known_error": "On oxides and halides with a U in our tests, it told rightly whether a magnet has a net moment or is an antiferromagnet in 158 of 184, missed measured ordered moments by 0.3 μB on average, and gave an order to 10 of 11 that really have none. Its competing phases and elements may have used any of our builds. Put on one zero, their energies agreed within 0.13 meV per atom in nine of ten, but about one magnetic run in fifty ended in another state."}, "notes": ["The moments are spins alone, and a site's is that within a sphere whose radius is about 0.4 of its atom's shortest bond.", "The values with spin–orbit coupling rest on a further run, with no atom moved and the spins started along c. All the others leave it out.", "In our tests on five chlorides and bromides, the gap in r²SCAN with a U was up to 1.5 eV too narrow. We have tested no fluoride, whose gap may be several eV too narrow.", "With spin–orbit coupling a gap in r²SCAN+U is usually too narrow, so it needn't be nearer the real one than the gap without."], "caution": "Some of these results are doubtful; see the notes after them.", "values": {"magnetic_order": "antiferromagnetic", "kind_of_order_is_decided_in_this_method": true, "net_moment_μB_per_formula_unit": 0.0, "site_moments_μB": {"Mn": [4.22, -4.22]}, "with_spin_orbit": {"sizes_of_spin_moments_μB": {"Mn": 4.22}}, "without_it_on_the_same_k_points": {"sizes_of_spin_moments_μB": {"Mn": 4.22}}, "list_of_orders": [{"order": "the ground state's order (spins opposed in all of the Mn–Mn pairs at 4.29 Å)", "energy_meV_per_magnetic_atom": -16.3}, {"order": "spins opposed in 2/3 of the Mn–Mn pairs at 4.29 Å", "energy_meV_per_magnetic_atom": -11.0}, {"order": "spins opposed in 1/3 of the Mn–Mn pairs at 4.29 Å", "energy_meV_per_magnetic_atom": -5.7}, {"order": "parallel spins", "energy_meV_per_magnetic_atom": 0}]}, "structure": {"cell": {"a": 8.585}, "sites": [["Tl", "8c", 0.25, 0.25, 0.25], ["Ca", "2a", 0, 0, 0], ["Mn", "6b", 0, 0.5, 0.5], ["F", "12d", 0.25, 0, 0.5], ["F", "12e", 0.2579, 0, 0]], "relaxed_in": "r²SCAN+U (U = 1.7 eV on Mn)", "starting_structure": "a calculated one from the Alexandria database"}, "ground_state": {"method": "r²SCAN+U", "program": "dft", "energy_above_hull_meV_per_atom": 12}, "notes_on_the_results": {"notes": ["By their coarse meshes of k-points, the list's energies can be several meV off.", "Spins are opposed in all of the Mn–Mn pairs at 4.29 Å and in none at 6.07 Å. The spins form alternating (111) layers, 2.5 Å apart. The pairs that F bridges at over 140° are Mn–F–Mn at 4.29 Å (180°), all opposed.", "This is the lowest state found from four collinear starts. The list's distances and energies, per Mn, are from rougher runs with fewer k-points, on the structure relaxed from parallel spins. With the two compared states relaxed and with the full k-points, this state lies 16.4 meV per Mn below parallel spins.", "The ground state's band edges weren't searched for again with spin–orbit coupling, so its gap with that may be too wide."]}}